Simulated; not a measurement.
{"formula": "NpI3", "space_group": "Cmcm", "property": "electric field gradients and quadrupole couplings", "method": {"name": "r²SCAN+rVV10", "program": "dft", "known_error": "In our tests on 74 crystals, none a known magnet or with a U, 83 quadrupole couplings lay typically 10% from the measured ones, but small ones can be far off, and in four salts with nearly degenerate d orbitals Fe's Mössbauer splittings were mostly 1.6 to 3 times too large."}, "notes": ["The gradients are for atoms at rest. Vzz is the tensor's principal value of largest size. A coupling is the size of eQVzz/h, for the isotope's tabulated quadrupole moment Q (Stone, IAEA, INDC(NDS)-0833, 2021). A site's number counts its element's sites in the structure's order.", "Spin–orbit coupling is left out, which can move the gradients at and beside Np and I. In our tests it moved some heavy elements' by next to nothing, and Bi's in Bi₂Se₃ by over half.", "The gradients are those of the magnetic state, whose order, uneven filling of the orbitals or slight distortion can give a site a gradient or an asymmetry that the structure's symmetry forbids. Where it makes a site's atoms differ, the largest is given. An NQR line leaves out the hyperfine field of that order, which would split it.", "The remaining notes are on the crystal's structure and ground state.", "A partly filled 5f shell has several states in r²SCAN, and a calculation can end in one that is up to 0.1 eV per atom above the lowest, with another gap and another ranking of the magnetic orders.", "The ground state's moments on neptunium are the spins alone, without the orbital moments that spin–orbit coupling brings. The real moments on neptunium, and their order, may be quite different, or they may vanish.", "r²SCAN puts the filled 5f levels of neptunium too high and the empty ones too low, so the real gap may be much wider than r²SCAN's, as it was by 1.5 to 2 eV in our tests of three dioxides.", "With spin–orbit coupling a gap in r²SCAN+rVV10 is usually too narrow, so it needn't be nearer the real one than the gap without.", "r²SCAN+rVV10 can choose the wrong magnetic order, or give one to a crystal that really has none."], "caution": "The crystal's structure or ground state is in some doubt; see the notes after the results.", "values": {"sites": {"Np": {"Vzz_1e21_V_per_m2": null}, "I1": {"Vzz_1e21_V_per_m2": -19.2, "asymmetry": 0.21, "Vzz_axis": "along c", "isotope": "127I", "quadrupole_coupling_size_MHz": 319, "highest_NQR_line_MHz": 95.0}, "I2": {"Vzz_1e21_V_per_m2": -11.1, "asymmetry": 0.6, "isotope": "127I", "quadrupole_coupling_size_MHz": 184, "highest_NQR_line_MHz": 52.1}}}, "structure": {"cell": {"a": 4.316, "b": 14.059, "c": 9.961}, "sites": [["Np", "4c", 0, 0.2406, 0.25], ["I", "4c", 0, 0.5789, 0.25], ["I", "8f", 0, 0.146, 0.5659]], "relaxed_in": "r²SCAN+rVV10", "starting_structure": "a calculated one from the Materials Project"}, "ground_state": {"method": "r²SCAN+rVV10", "program": "dft", "energy_above_hull_meV_per_atom": 0, "magnetic_order": "antiferromagnetic"}, "notes_on_the_results": {"notes": ["In 10²¹ V/m², Vzz comes out as −12.0 (asymmetry 0.25) at Np. That isn't given as a value, since the f shell may be partly filled, and this calculation can't be relied on for which of its orbitals are filled.", "By Löwdin's projections, I1's p orbital along the axis of Vzz holds 1.84 electrons, and the two across it 1.70 each on average; I2's p orbital along the axis of Vzz holds 1.80 electrons, and the two across it 1.71 each on average. These counts move charge from anions to cations, so they compare only between sites with like neighbours, and to about 0.03 electron. In our tests an imbalance of under 0.2 electron followed the gradient poorly.", "The remaining notes are on the crystal's structure and ground state.", "In its magnetic order, a distortion strains the crystal by up to 0.2% and shifts atoms by up to 0.01 Å, which is averaged out in the structure that is given.", "The ground state's band edges weren't searched for again with spin–orbit coupling, so its gap with that may be too wide."]}, "run_times": {"this_property": ["r²SCAN+rVV10 single point with electric field gradients (16 atoms, 80 k-points, spin-polarised): 77 s on 16 vCPUs (AMD EPYC).", "r²SCAN+rVV10 single point (16 atoms, 80 k-points, spin-polarised): 84 s on 16 vCPUs (AMD EPYC).", "Together these used 43 vCPU-minutes."]}}